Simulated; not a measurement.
{"formula": "BaAu2SiS4", "space_group": "I222", "property": "orbital make-up of the electronic states", "method": {"name": "r²SCAN+rVV10, with Löwdin's projections of the states", "program": "our DFT code", "known_error": "In our tests on 61 crystals, our DFT code and VASP agreed within 0.05 eV on a centre and 1 point on a share nine times in ten, but another choice of orbitals often changes a share by 10 to 60% of itself, and typically moves a centre by 0.1 eV, or by 0.3 for an early metal's d and 0.7 for a metal's p."}, "notes": ["Our DFT code projects the states on free atoms' orbitals, made orthogonal by Löwdin's method, and our own script averages over energy, so counts and shares are approximate.", "A shell's centre is the mean energy of the middle 80% of its filled states, over all its element's atoms, and its marks are the means around their 10% and 90% points. Its count includes its share of the bonds, so a formally empty shell has one too.", "Energies are from the valence-band top, and states are counted down to −12 eV, or −17 for Ba 5p, Si 3p and S 3p. A shell may have gaps between its marks, so its centre is a mean and needn't be a level. Weight in a distant band can pull a mark far out, and the centre too.", "The shares of the highest filled and the lowest empty state are means over any states that are degenerate with them. Those within 0.3 eV can differ, since a flatter band nearby can outweigh that state.", "The empty d shell of Ba is projected on for the shares, and not for the counts.", "The d shell of Ba is wide enough to take in part of the neighbours' states, so its weight in the filled states can be too high.", "These states are calculated without spin–orbit coupling, which would split Au 5d and Ba 5p.", "The remaining notes are on the crystal's structure and ground state.", "The gap in r²SCAN+rVV10 is typically 20 to 30% too narrow, by our tests."], "caution": "Some of these results are doubtful; see the notes after them.", "values": {"filled_shells": {"Ba 5p": {"electrons_per_atom": 6.0, "centre_eV": -13.41, "lower_mark_eV": -14.2, "upper_mark_eV": -13.0}, "Au 5d": {"electrons_per_atom": 9.6, "centre_eV": -3.71, "lower_mark_eV": -5.6, "upper_mark_eV": -2.0}, "Si 3p": {"electrons_per_atom": 2.2, "centre_eV": null, "lower_mark_eV": null, "upper_mark_eV": -3.2}, "S 3p": {"electrons_per_atom": 4.8, "centre_eV": -3.81, "lower_mark_eV": -6.7, "upper_mark_eV": -1.6}}, "shares_within_0.3_eV_of_the_valence_band_top_percent": {"S 3p": 41, "Au 5d": 29, "Si 3p": 1, "Ba 5d": 1, "the rest": 28}, "shares_within_0.3_eV_of_the_conduction_band_bottom_percent": {"Ba 5d": 37, "S 3p": 8, "Au 5d": 5, "the rest": 50}, "shares_of_the_highest_filled_state_percent": {"S 3p": 40, "Au 5d": 29, "Si 3p": 1, "the rest": 31}, "shares_of_the_lowest_empty_state_percent": {"Ba 5d": 36, "Au 5d": 5, "S 3p": 5, "the rest": 53}}, "structure": {"cell": {"a": 6.27, "b": 7.654, "c": 7.998}, "sites": [["Ba", "2a", 0, 0, 0], ["Au", "4j", 0, 0.5, 0.1807], ["Si", "2c", 0, 0, 0.5], ["S", "8k", 0.1894, 0.1667, 0.6567]], "relaxed_in": "r²SCAN+rVV10", "starting_structure": "a calculated one, made by putting other elements into a structure from the Materials Project or the Crystallography Open Database and relaxing it with the learned potential PET-OMat"}, "ground_state": {"method": "r²SCAN+rVV10", "program": "our DFT code", "energy_above_hull_meV_per_atom": 29, "magnetic_order": "none"}, "notes_on_the_results": {"notes": ["Part of Si 3p lies far down, among the s bands, which pull its lower mark down to −14.2 eV, and can pull its centre too, which comes out at −8.02 eV, so neither is given as a value.", "The highest energy at which Ba 5p holds most of the states is −12.82 eV, and the next band begins 4.25 eV above that.", "The rest of the states lies in shells that aren't named, such as most elements' outer s, or in no orbital, as between the atoms. At the conduction-band bottom it is so large that the named shells are a poor description. Most metals' empty p shells aren't projected on, so their neighbours' counts and shares take in part of that weight."]}, "run_times": {"this_property": ["Our DFT code, r²SCAN+rVV10 single point with density of states, 2 runs (8 atoms, 5×5×5 k-mesh, 11×11×11 k-mesh for the density of states): 22 to 23 s each on 16 vCPUs (AMD EPYC).", "Of these, the runs added for the analysis of the shells (methods run: r²SCAN+rVV10) used 5.9 vCPU-minutes.", "Of these, the runs added for the analysis of the band edges (methods run: r²SCAN+rVV10) used 6.1 vCPU-minutes.", "A calculation may also rest on runs that weren't added for it."]}}